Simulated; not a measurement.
{"material": "amorphous Si₇₀B₂₃Ca₇ oxynitride with 19% N", "nominal_atomic_percent": {"B": 8.65, "Ca": 2.63, "N": 11.85, "O": 50.52, "Si": 26.34}, "how_its_cells_were_made": "The learned potential PET-MAD-S 1.6 cooled 6 melts of about 101 atoms (starting temperature 4000 to 4500 K) at 110 to 120 K/ps, with its pressure corrected to DFT's, to 45% of their starting temperature, and then to 300 K in a few ps. VASP, in r²SCAN+rVV10 without spin, then relaxed each glass's atoms and volume at 0 K. Springs kept the hot anions from pairing. So fast a quench leaves more disorder than a real glass has, and the composition may really crystallise or unmix.", "caution": "Some of these results are doubtful; see the notes after them.", "cell": "Number 6 of 6. One cell's values scatter about the glass's.", "atoms_in_the_cell": {"B": 8, "Ca": 3, "N": 12, "O": 51, "Si": 27}, "structure": {"method": "A learned potential's quench, last relaxed in r²SCAN+rVV10 by our DFT code.", "cubic_cell_side_angstrom": 11.165, "positions_angstrom": {"B": [[8.67, 7.88, 9.41], [10.28, 9.19, 5.83], [0.96, 9.11, 7.44], [2.45, 1.2, 2.32], [6.19, 2.44, 10.01], [9.54, 10.59, 2.81], [3.86, 2.3, 10.19], [5.45, 7.44, 9.61]], "Ca": [[3.0, 0.86, 7.59], [3.31, 3.87, 1.74], [6.59, 9.88, 10.75]], "N": [[3.7, 3.81, 10.33], [3.9, 4.98, 5.87], [9.6, 5.85, 6.11], [5.26, 8.06, 10.84], [1.33, 5.95, 6.84], [6.92, 7.12, 1.82], [1.3, 7.79, 2.35], [8.97, 7.94, 8.15], [8.26, 7.98, 10.69], [2.45, 2.27, 3.23], [5.14, 1.7, 10.68], [6.2, 0.08, 1.57]], "O": [[8.84, 5.49, 0.92], [5.95, 11.09, 4.33], [9.18, 8.49, 5.55], [10.51, 1.28, 7.37], [2.43, 5.69, 2.77], [5.67, 3.12, 7.16], [1.34, 1.13, 5.63], [6.34, 3.8, 10.18], [1.56, 8.3, 8.38], [9.9, 0.38, 1.88], [10.39, 10.55, 5.6], [1.52, 3.77, 5.34], [6.59, 9.44, 6.31], [3.48, 1.05, 1.4], [2.45, 3.75, 7.89], [8.28, 10.53, 3.29], [1.12, 10.49, 7.45], [4.19, 7.67, 2.07], [8.38, 2.91, 7.26], [4.68, 7.52, 6.46], [3.57, 2.34, 5.77], [9.63, 4.35, 3.32], [4.96, 5.53, 0.74], [5.27, 6.06, 9.34], [5.31, 2.71, 2.03], [5.9, 8.28, 8.59], [2.91, 1.63, 9.61], [4.53, 10.97, 6.66], [0.96, 3.62, 10.26], [6.89, 1.76, 9.05], [11.12, 6.23, 4.02], [5.6, 6.31, 4.17], [10.9, 6.2, 8.64], [10.09, 3.16, 0.85], [0.25, 1.16, 11.03], [10.48, 9.63, 3.14], [6.98, 0.85, 6.55], [5.69, 3.34, 4.58], [1.38, 0.35, 2.15], [10.81, 3.84, 7.39], [7.43, 1.86, 3.27], [2.21, 5.86, 9.47], [3.21, 7.39, 4.47], [7.15, 6.94, 6.51], [0.22, 5.2, 1.57], [0.18, 9.73, 0.68], [8.32, 6.45, 3.96], [9.85, 7.66, 1.66], [9.81, 2.6, 9.49], [0.16, 8.55, 6.49], [6.97, 4.55, 2.77]], "Si": [[5.94, 10.88, 5.95], [6.09, 8.08, 6.99], [2.88, 7.34, 2.89], [2.31, 4.64, 6.48], [6.42, 3.1, 3.17], [5.1, 4.85, 10.4], [0.17, 0.14, 1.12], [11.07, 8.7, 1.93], [6.94, 0.27, 3.08], [6.92, 6.12, 3.23], [4.76, 3.47, 5.85], [0.21, 0.31, 6.45], [6.97, 2.15, 7.46], [10.88, 2.65, 10.69], [2.16, 2.35, 4.84], [0.83, 6.16, 2.68], [9.89, 4.52, 1.69], [2.27, 4.19, 9.46], [4.38, 6.53, 5.23], [8.73, 7.31, 6.63], [9.85, 2.66, 7.88], [8.47, 7.1, 0.93], [9.65, 5.64, 4.39], [10.85, 5.44, 7.17], [5.09, 1.25, 1.17], [1.29, 6.69, 8.41], [5.35, 7.16, 1.04]]}}, "density": {"method": "The volume that VASP's r²SCAN+rVV10 gave after the learned potential's quench.", "known_error": "It was 4% from the measured density (root mean square) in 45 oxide glasses and dense films.", "g_per_cm3": 2.33}, "thermal_conductivity": {"method": "Calculated by the harmonic theory of Allen and Feldman, in r²SCAN+rVV10 without spin, by our plane-wave PAW DFT code. That relaxed the cell's atoms again at its volume, to 0.003 eV/Å, and found its force constants by perturbation theory, at 500 eV and Γ. They were interpolated to 4×4×4 wavevectors, with the long-ranged forces of the Born charges. A mode's diffusivity sums its couplings to the others by the heat flux, and we gave that sum's delta function a Gaussian's standard deviation of 1.6 meV, which is four spacings of the lower half of the modes. The modes have Bose–Einstein statistics, and the structure is frozen at every temperature. Anharmonicity, the long free paths of sound waves, any electrons' heat and a film's interfaces are left out.", "known_error": "It usually reads low, and it failed its check on films. For about 55 bulk oxide glasses at room temperature, it gave a median 0.8 of the measured value, and 0.65 to 1.1 for eight in ten. About a quarter of those were measured as diffusivities, which we multiplied by our own heat capacities. For 19 oxide and nitride films the median was 0.8 too, but that range was 0.5 to 1.6, and it predicted the changes between one laboratory's films no better than assuming none. In–Zn and In–Ga–Zn oxides read 0.45 to 0.75, and no oxide of Hf or Zr could be checked. Other temperatures are nearly unchecked, and the cold values can be much lower still, as Si₃N₄'s was at 100 K.", "at_300_k_w_per_m_k": 0.805, "along_x_y_and_z_at_300_k_w_per_m_k": [0.816, 0.783, 0.815], "by_temperature_w_per_m_k": {"100 K": 0.375, "150 K": 0.536, "200 K": 0.652, "250 K": 0.739, "300 K": 0.805, "400 K": 0.897, "500 K": 0.955, "600 K": 0.993}}, "dielectric_response": {"method": "Perturbation theory in r²SCAN+rVV10 by our DFT code, on a shifted 2×2×2 mesh, with the ions' part from the harmonic modes at Γ. One soft mode can dominate that part in a cell.", "known_error": "These weren't themselves checked against measurements. In 356 oxide cells both constants were a median 2% above those of a method in VASP, whose static constant erred by about 25% against measured oxides. That one was 1.6 to 1.8 times too high for five of nine films with much La or Zr, and only 0.4 to 0.6 of the four highest measured constants, those of Nb₂O₅, SrTa₂O₆, LaLuO₃ and a bismuth borate.", "electronic_dielectric_constant": 2.46, "static_dielectric_constant": 4.9, "mean_born_charges_e": {"B": 2.03, "Ca": 2.31, "N": -1.99, "O": -1.68, "Si": 3.19}}, "notes_on_the_results": {"caution": ["In this cell, as last relaxed in r²SCAN+rVV10 by our DFT code, boron has only two neighbours within 2 Å at 1 of 8 sites. The learned potential's fast quench often leaves such atoms, which a real glass needn't have. In r²SCAN+rVV10, cells with them typically have a harmonic mode at 1,800 to 2,100 cm⁻¹, which cells without them lack."]}, "run_times": ["r²SCAN+rVV10 relaxation, perturbation theory with a field and Allen–Feldman sums in our DFT code (101 atoms): 388 s on 16 vCPUs (AMD EPYC)."]}